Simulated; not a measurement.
{"formula": "Zr4AlC2", "space_group": "Cmcm", "property": "phonon-limited electrical resistivity", "method": {"name": "Harmonic phonons and their coupling to the electrons by linear response in r²SCAN, without spin–orbit coupling, and then the Boltzmann equation, whose result our own script scales to the converged plasma energy", "program": "dft", "known_error": "In our tests it gave 0.35 to 1.6 times the measured resistivities of 37 compounds, and typically 0.85 times."}, "notes": ["The mesh of phonons stands for a supercell 12 Å wide. The electrons' smearing of 0.4 eV, with which the phonons were calculated, can hide a weak charge-density wave. For the sums over the Fermi surface, the phonons and their coupling were interpolated onto a much denser mesh.", "The resistivity that is given without an axis is the inverse of the conductivity's mean over directions, the mean free path is a mean too, and the plasma energy a root mean square.", "In our tests on 20 superconductors, λ in r²SCAN was typically 1.5 times the value inferred from experiment."], "caution": "Some of these results are doubtful; see the notes after them.", "values": {"resistivity_300K_microohm_cm": 38, "resistivity_by_axis_300K_microohm_cm": {"a": 24, "b": 47, "c": 60}, "resistivity_rise_300K_percent_per_K": 0.41, "resistivity_77K_microohm_cm": 4.2, "resistivity_of_8nm_wire_along_best_of_three_axes_300K_microohm_cm": 33, "current_weighted_mean_free_path_300K_nm": 5.1, "drude_lifetime_300K_fs": 11, "electronic_thermal_conductivity_by_wiedemann_franz_300K_W_per_m_K": 19, "plasma_energy_eV": 3.4, "plasma_energy_by_axis_eV": {"a": 4.4, "b": 2.9, "c": 2.5}, "root_mean_square_fermi_speed_1e6_m_per_s": 0.41, "states_of_both_spins_at_fermi_level_per_eV_per_atom": 0.44, "electron_phonon_coupling_lambda": 0.36, "transport_electron_phonon_coupling": 0.41, "phonon_energy_below_which_half_of_the_transport_coupling_lies_meV": 22, "phonon_energy_below_which_half_of_the_resistivity_at_77K_lies_meV": 17}, "structure": {"cell": {"a": 3.425, "b": 11.425, "c": 11.982}, "sites": [["Zr", "4a", 0, 0, 0], ["Zr", "4c", 0, 0.4199, 0.25], ["Zr", "8f", 0, 0.261, 0.6051], ["Al", "4c", 0, 0.1098, 0.25], ["C", "8f", 0, 0.3637, 0.0598]], "relaxed_in": "r²SCAN", "starting_structure": "a calculated one from the Alexandria database"}, "ground_state": {"method": "r²SCAN", "program": "dft", "energy_above_hull_meV_per_atom": 62, "magnetic_order": "none"}, "notes_on_the_results": {"notes": ["In μΩ cm, the resistivity is 1207 times the transport coupling, λ_tr, over the square of the plasma energy in eV, times 0.88 for how fully 300 K excites the phonons, and times 0.99 for the rest: the current favours the states that scatter least, and the bands change within kT of the Fermi level. The rise with temperature and the value at 77 K are by Ziman's formula, which at 77 K lay 10 to 80% above the full Boltzmann equation in our tests.", "The wire is a square one along a, the best of three directions at right angles, whose walls scatter every electron diffusely. Wires in other directions may differ: in our two tests on cubic metals, they gave up to 7% more in NiAl, and about twice as much in ReO₃.", "The mean free path isn't scaled to the converged plasma energy, and its convergence with the mesh for the Fermi surface wasn't checked. With an eighth of the points on the mesh for the Fermi surface, the resistivity comes out within 1%, and the wire's differs by under 1%. The full mesh's density of states is within 3% of the converged one. The phonons' own mesh wasn't refined. At q = (0, 0, 0.5), q = (0, 1, 0.5) and q = (0.5, 0.5, 0.5) in the reciprocal axes of the cell that is given, where a distortion would double the primitive cell, the phonons are merely interpolated, so an instability there could be missed."]}, "run_times": {"this_property": ["r²SCAN single point (14 atoms, 48 k-points): 13 s on 4 vCPUs (Intel Xeon).", "r²SCAN single point (14 atoms, 450 k-points): 17 s on 16 vCPUs (Intel Xeon).", "r²SCAN relaxation (14 atoms, 192 k-points, 4 steps): 7 s on 16 vCPUs (AMD EPYC).", "r²SCAN DFPT electron–phonon coupling with its ground state, Boltzmann resistivity and Eliashberg equations (14 atoms, 324 k-points, 12-point q-mesh, 6,144-point fine k- and q-mesh): 65 min on 60 vCPUs (Intel Xeon).", "Together these used 65 vCPU-hours."]}}